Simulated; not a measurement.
{"property": "core-level binding energies and their shifts (XPS)", "surface": "Si(100)-(2×1), with one OH and one H on each dimer, and every OH on the same side of the row", "species": "AlMe3 (trimethylaluminium), adsorbed whole. Its Al is bonded to 1 O of the surface.", "structure_from": "r²SCAN+rVV10 in our DFT code relaxed it, after a search with a learned potential. It's the lowest structure found in which the adsorbate stays whole, but the search also met a lower product of a reaction. In that functional it lies at -1.30 eV from the clean slab and the free adsorbate.", "series": ["Core levels after adsorption of the methylaluminium chlorides on Si(100)-(2×1), with one OH and one H on each dimer, and every OH on the same side of the row, changing the number of Cl", "Core levels after adsorption of compounds of Al on Si(100)-(2×1), with one OH and one H on each dimer, and every OH on the same side of the row, changing the ligands", "Core levels after adsorption of the compounds MMe3 on Si(100)-(2×1), with one OH and one H on each dimer, and every OH on the same side of the row, changing the central atom M", "Core levels after adsorption of AlMe3 on the hydroxylated (100) faces of Si and Ge, changing the share of Ge", "Core levels after adsorption of AlMe3 on Si(100), changing how the surface is ended"], "slab": "The slab was cut from the bulk crystal, with 7 atomic layers and an H-capped back. The lowest 2 layers and their H are held. The best arrangements from annealing with the learned potential PET-MAD-S were at most 0.01 eV lower in DFT. Here its cell has 56 Si, 33 H, 4 O, Al and 3 C in all, on 1.18 nm², which makes 0.85 of the added species per nm². The clean face is metastable, as a rearranged form of a slab of 84 atoms lies about 0.8 eV lower in r²SCAN+rVV10.", "definition": "A binding energy is the energy that takes one electron out of that atom's core shell, with the other electrons relaxed and the nuclei held, as in the main line of an X-ray photoelectron spectrum (XPS). It counts from the clean face's vacuum level, with the substrate's own lines held where they are on the clean face, as spectra are aligned in practice. A measured spectrum counts from the sample's Fermi level, and so lies several eV lower, so it's the distances between the lines here, the substrate's included, that compare with one. A shift is this line less the other, so that a positive one is a higher binding energy. Its initial-state part is the change in the depth of the shell's Kohn–Sham level without a hole, and its final-state part is the rest, which is negative where the hole is better screened. Satellites, multiplets and vibrations are left out.", "method": "Plane-wave PAW DFT in VASP 6.6.1, in r²SCAN, HSE06 and PBEsol, all on that one structure, with a cutoff of 450 eV, real-space projectors, Gaussian smearing of 0.05 eV, a shifted 2×2 mesh, and the Coulomb kernel cut off across the vacuum. The PAW files are Si_GW, H, O, Al_GW and C. Each energy is the difference of two self-consistent total energies, with and without the hole (ΔSCF). The hole is spherical and has no spin, and the rest of the core is frozen. The runs have no spin. The electron leaves the slab. Our own classical correction turns the thin slab, with a hole in every cell, into a thick solid with one hole. It treats the hole as a charge in a layered dielectric (after Komsa and Pasquarello, Phys. Rev. Lett. 110, 095505, 2013), whose permittivity is the slab's own answer to a field in r²SCAN. With a hole the bands' fillings are held, with few or no empty bands, so VASP's warnings of too few bands and of their order are expected. The energy is minimised until a step gains under 3 meV, or for at most 16 steps (twice, if those still gain over 30), in PBEsol from the ground state's orbitals, and then in each other functional from the last one's. That aims at the state which grows out of the ground state, though where the hole pulls an empty level down, electrons can drift into it. HSE06 took one point of that mesh, plus r²SCAN's change from there to the whole mesh. Charges are Bader's, from critic2, and count the hole's own. They're only a rough guide to a shift, since a hole makes its atom's basin swell, and the border between two atoms of one element moves easily. So a species' gain of Bader electrons overstates what the hole draws from the slab, most of all where its atom is bonded to the surface. A bond here is a distance within about 0.4 Å of the sum of two covalent radii.", "scale": "The calculation gives only differences, so each functional is made to match one measured line of each element, which no shift depends on: Al 2p3/2 at 72.7 eV from the Fermi level in aluminium (as given by Preobrajenski et al., 2021), with HSE06 made to match r²SCAN on AlCl3 gas instead; C 1s at 290.84 eV in CH4 gas (as given by Wang and Chong, 2025); O 1s at 539.9 eV in H2O gas (as given by Ozaki et al., 2016); Si 2p3/2 at 107.1 eV in SiH4 gas (our estimate from the 107.3 eV that Ozaki et al., 2016 give for Si 2p, which we take for the doublet's centre). ", "known_errors": "Our lab check was on bare and ended faces of Si, Ge, diamond and SiC, small organic molecules on Si and Ge, and bare III–V faces. r²SCAN missed 31 measured shifts between two lines of one element in one sample by 0.12 eV on average, or 25% of their mean size (HSE06 by 0.12 eV and PBEsol by 0.14 eV), and by 0.6 at most, and had the right sign in 24 of the 25 of 0.2 eV or more. It missed 6 distances between lines of unlike elements by 0.17 eV on average, or 0.06% (HSE06 by 0.16 eV and PBEsol by 0.24 eV), and by 0.3 at most. In a change of those from one species or surface to another it missed by 0.23 eV, or 25% of the changes' mean size. That met our own marks. It had no case like this one, with such a species on this sort of substrate, so these values' errors may be larger. The scale of Al is set in a metallic crystal, and carries over to other materials less well. On such scales r²SCAN's binding energies of gases were off from measurements by -0.1 to +0.1 eV for Sn, -1.2 to -0.3 eV for Ti, -1.1 to -0.3 eV for Cr, +0.3 to +0.4 eV for Fe and +0.2 to +0.9 eV for Co (at most 0.3%), and no other element was tested. A distance between such a line and another element's has that error too, and shifts between like compounds should be surer. On the molecules by which we chose the PAW files, r²SCAN's shifts differed on average from those of all-electron PySCF, whose whole core relaxes, by 0.15 eV for Al (6%; 6 molecules; 0.09 eV in the final-state part alone), 0.05 eV for C (1%; 10 molecules; 0.03 eV in the final-state part alone), 0.03 eV for O (2%; 8 molecules; 0.05 eV in the final-state part alone) and 0.18 eV for Si (7%; 6 molecules; 0.11 eV in the final-state part alone). In tests on a few insulators and semiconductors, a line moved by 0.03 eV on average and 0.16 at most with the holes twice as far apart, at the same coverage (21 holes, in PBEsol); by 0.03 eV on average and 0.10 at most with a thicker slab (9 holes, in PBEsol); by 0.01 eV on average and 0.08 at most with a finer k-mesh (15 holes, in PBEsol); by 0.03 eV on average and 0.13 at most with a cutoff of 600 eV and exact projectors (9 holes, in r²SCAN). No shift of a surface species from a free molecule was checked against measurements, and such a one also has the error of the face's vacuum level. The lines are for this coverage, and include the field of the species in the other cells. In three PBEsol tests outside metals, a quarter of the coverage moved a line by 0.14 to 0.37 eV, or 14 to 27% of the species' change to the vacuum level. A line also depends on its structure: bonds 0.02 Å shorter moved one molecule's Hf 4f by 0.22 eV.", "substrate": {"about": "Its own lines are of a hole on one atom near the clean slab's middle, which is only 6 Å under its outermost atoms, moved by their initial-state shifts to the mean of that element's atoms there.", "binding_energy_eV": {"Si 2p3/2": {"r²SCAN": 103.57, "HSE06": 103.68, "PBEsol": 103.71}}, "standard_deviation_of_those_atoms'_levels_in_r²SCAN_eV": {"Si": 0.15}, "electronic_permittivity_in_the_slab's_middle_in_r²SCAN": 11.2, "change_of_the_vacuum_level_from_the_clean_face's_in_r²SCAN_eV": 0.62}, "lines": [{"line": "Al 2p3/2", "atom": "Al1", "which_is": "Al in AlMe3, bonded to 3 C, and to O of the surface", "atoms_like_it_with_itself": 1, "bond_lengths_ang": {"C": [1.97, 1.98, 1.99], "surface O": [1.95]}, "height_over_the_clean_face's_outermost_heavy_atom_ang": 1.5, "binding_energy_eV": {"r²SCAN": 76.79, "HSE06": 76.72, "PBEsol": 76.7}, "shifts": [{"from": "free AlMe3's Al bonded to 3 C", "eV": {"r²SCAN": -2.55, "HSE06": -2.58, "PBEsol": -2.62}, "initial-state_part_in_r²SCAN_eV": -1.04, "final-state_part_in_r²SCAN_eV": -1.51}], "in_r²SCAN": {"bader_charge_without_and_with_the_hole_e": [2.32, 2.42], "species'_gain_of_bader_electrons_with_the_hole": 0.14, "correction_for_the_hole's_images_already_included_eV": 3.11}}, {"line": "C 1s", "atom": "C2", "which_is": "C in AlMe3, bonded to 3 H and Al", "atoms_like_it_with_itself": 3, "bond_lengths_ang": {"H": [1.09, 1.1, 1.1], "Al": [1.98]}, "height_over_the_clean_face's_outermost_heavy_atom_ang": 1.0, "binding_energy_eV": {"r²SCAN": 287.17, "HSE06": 287.2, "PBEsol": 287.23}, "shifts": [{"from": "free AlMe3's C bonded to 3 H and Al", "eV": {"r²SCAN": -2.28, "HSE06": -2.28, "PBEsol": -2.32}, "initial-state_part_in_r²SCAN_eV": -0.72, "final-state_part_in_r²SCAN_eV": -1.56}], "in_r²SCAN": {"bader_charge_without_and_with_the_hole_e": [-0.72, -1.36], "species'_gain_of_bader_electrons_with_the_hole": 0.08, "range_of_the_like_atoms'_initial-state_shifts_from_this_one_eV": [-0.18, 0.13], "correction_for_the_hole's_images_already_included_eV": 2.98}}, {"line": "O 1s", "atom": "O3", "which_is": "surface O bonded to H and Si, and to Al of the species", "atoms_like_it_with_itself": 1, "bond_lengths_ang": {"H": [0.98], "Si": [1.72], "species Al": [1.95]}, "hydrogen_bonds": ["donated to O, 2.01 Å from the H"], "height_over_the_clean_face's_outermost_heavy_atom_ang": 0.0, "binding_energy_eV": {"r²SCAN": 537.37, "HSE06": 537.32, "PBEsol": 537.27}, "in_r²SCAN": {"bader_charge_without_and_with_the_hole_e": [-1.55, -0.97], "correction_for_the_hole's_images_already_included_eV": 2.74}}], "agreement_of_the_functionals": {"shifts_whose_sign_they_agree_on": 2, "shifts_whose_sign_they_disagree_on": 0, "their_mean_span": "0.05 eV, or 2% of the shifts' mean size"}, "clean_face's_top_atoms'_binding_energies_in_r²SCAN_eV": ["O bonded to H and Si, 0.0 Å deep: 536.60"], "structure": {"about": "In Å, with z along the outward normal. The atoms with lines are numbered, and the rest of the species and the slab's nearest atoms follow.", "cell_ang": [[10.872, 0.0, 0.0], [0.0, 10.872, 0.0], [0.0, 0.0, 25.0]], "atoms": ["Al1 0.00 0.00 0.00", "C2 -1.88 0.36 -0.54", "O3 1.03 0.61 -1.54", "C 0.78 1.18 1.36", "H 1.86 1.00 1.51", "H 0.32 1.04 2.35", "H 0.66 2.24 1.12", "H -2.08 0.19 -1.60", "H -2.13 1.40 -0.33", "H -2.61 -0.25 0.00", "C 0.52 -1.92 0.05", "H 0.58 -2.42 -0.93", "H 1.52 -2.01 0.48", "H -0.13 -2.55 0.67", "H 1.64 1.35 -1.35", "Si 1.28 -0.08 -3.10", "H -1.72 -2.17 -0.87", "H -2.12 -7.57 -1.63", "H 0.56 -4.98 -1.64", "H 3.32 -2.14 -1.63", "H -4.93 -10.36 -1.62", "O -2.23 -2.69 -1.51", "O 3.11 2.71 -1.57", "Si -1.56 -2.90 -3.01", "Si 0.20 -4.57 -3.03", "Si -0.61 -1.04 -4.16", "Si 2.94 -1.83 -3.04", "Si 2.15 1.66 -4.39", "Si -3.45 -9.05 -4.22", "Si -2.51 -7.24 -3.03", "Si -5.25 -9.99 -3.03", "H 3.61 3.09 -0.84"]}, "run_times": ["the ground state of a slab in VASP, in PBEsol and then r²SCAN, with its answer to a field (97 atoms): 835 s on 16 vCPUs (AMD EPYC).", "the ground state of a slab in VASP, in PBEsol and then r²SCAN and then HSE06 (97 atoms): 386 s on 16 vCPUs (Intel Xeon).", "a core hole of a slab in VASP, in PBEsol and then r²SCAN, 3 runs (97 atoms): 317 to 487 s each on 16 vCPUs (AMD EPYC).", "a core hole of a slab in VASP, in PBEsol and then r²SCAN and then HSE06, 3 runs (97 atoms): 287 to 436 s each on 16 vCPUs (AMD EPYC, Intel Xeon)."]}